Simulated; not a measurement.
{"formula": "BaTiGe2O7", "space_group": "C2", "property": "Seebeck coefficient against doping and temperature", "of": {"carriers": "holes"}, "method": {"name": "Boltzmann equation at a constant relaxation time, on HSE06's bands with spin–orbit coupling, as our own script fitted them to its levels and r²SCAN's", "program": "The DFT code and BoltzTraP2 26.3.1", "known_error": "In our only tests with gaps over 1 eV in r²SCAN, on three oxides and TiCoSb, whose gaps reach 2.2 eV, it fell short of all 14 measured coefficients, typically by a third."}, "notes": ["BoltzTraP2 interpolated the bands from 180 k-points that symmetry leaves distinct, and misses further points near the edges by about 1 meV.", "Each mass is that of one parabolic band with as many holes and the same conductivity or Seebeck coefficient.", "The values without an axis are for grains of all orientations side by side. In so low a symmetry the axes are the conductivity's principal ones, which are found anew at each doping and temperature.", "While one sign of carrier conducts, the coefficient depends on how the relaxation time changes with energy, and not on its length. The second set of values has scattering in proportion to the density of states, which in doped crystals missed measurements by more, nearly always falling short, and sometimes had the wrong sign.", "Doping only moves the Fermi level in the static crystal's bands, which is crude at 10²¹ per cm³. Phonon drag and polarons are left out, and whether the crystal can be so doped or so heated isn't calculated.", "The remaining notes are on the crystal's structure and ground state.", "In a wide-gap oxide of Ti, V, Nb, Ta, Mo or W, the gap in r²SCAN is typically 0 to 15% below the measured edge of absorption, by our tests."], "caution": "Some of these results are doubtful; see the notes after them.", "values": {"net_doping_per_cm3": [1e+18, 1e+19, 1e+20, 1e+21], "seebeck_coefficient_microvolt_per_K": {"300 K": [623, 425, 237, 102], "600 K": [742, 544, 348, 171], "900 K": [799, 601, 404, 213]}, "seebeck_coefficient_with_scattering_by_density_of_states_microvolt_per_K": {"300 K": [547, 350, 162, 15], "600 K": [651, 452, 257, 80], "900 K": [716, 518, 321, 133]}, "seebeck_coefficient_by_axis_microvolt_per_K": {"best conducting": {"300 K": [628, 430, 242, 106], "600 K": [746, 548, 352, 174], "900 K": [801, 602, 405, 213]}, "second": {"300 K": [611, 413, 224, 85], "600 K": [721, 523, 328, 151], "900 K": [780, 582, 384, 194]}, "third": {"300 K": [641, 444, 261, 135], "600 K": [783, 585, 389, 209], "900 K": [843, 644, 447, 254]}}, "conductivity_over_relaxation_time_1e18_per_ohm_m_s": {"300 K": [0.014, 0.14, 1.3, 10], "600 K": [0.0094, 0.094, 0.92, 7.8], "900 K": [0.0066, 0.066, 0.65, 5.8]}, "conductivity_over_relaxation_time_by_axis_1e18_per_ohm_m_s": {"best conducting": {"300 K": [0.023, 0.23, 2.3, 19], "600 K": [0.017, 0.17, 1.6, 14], "900 K": [0.012, 0.12, 1.2, 11]}, "second": {"300 K": [0.015, 0.15, 1.4, 9.6], "600 K": [0.0089, 0.089, 0.86, 6.8], "900 K": [0.0057, 0.056, 0.55, 4.8]}, "third": {"300 K": [0.0029, 0.029, 0.29, 2.9], "600 K": [0.0026, 0.026, 0.26, 2.5], "900 K": [0.0022, 0.022, 0.22, 2.1]}}, "fermi_level_below_the_valence_band_top_eV": {"300 K": [-0.12, -0.06, 0.01, 0.1], "600 K": [-0.32, -0.2, -0.08, 0.06], "900 K": [-0.55, -0.37, -0.19, 0.0]}, "conductivity_mass_in_electron_masses": {"300 K": [2.1, 2.1, 2.1, 2.7], "600 K": [3.0, 3.0, 3.1, 3.6], "900 K": [4.3, 4.3, 4.3, 4.9]}, "seebeck_mass_in_electron_masses": {"300 K": [2.7, 2.7, 2.8, 3.7], "600 K": [3.4, 3.4, 3.5, 3.7], "900 K": [3.6, 3.6, 3.6, 3.6]}, "highest_power_factor_over_relaxation_time_1e10_W_per_m_K2_s": {"300 K": 11, "600 K": 23, "900 K": 26}, "doping_at_that_power_factor_per_cm3": {"300 K": 1e+21, "600 K": 1e+21, "900 K": 1e+21}, "seebeck_coefficient_at_that_power_factor_microvolt_per_K": {"300 K": 102, "600 K": 171, "900 K": 213}, "gap_of_these_bands_eV": 4.54}, "structure": {"cell": {"a": 7.192, "b": 8.562, "c": 4.822, "beta": 97.46}, "sites": [["Ba", "2a", 0, 0, 0], ["Ti", "2a", 0, 0.5739, 0], ["Ge", "4c", 0.2195, 0.2576, 0.4371], ["O", "2b", 0, 0.1707, 0.5], ["O", "4c", 0.1369, 0.7589, 0.2498], ["O", "4c", 0.1584, 0.4238, 0.228], ["O", "4c", 0.189, 0.614, 0.7707]], "relaxed_in": "r²SCAN", "starting_structure": "a guess, made by putting other elements into a known structure and scaling its cell"}, "ground_state": {"method": "r²SCAN", "program": "dft", "energy_above_hull_meV_per_atom": 111, "magnetic_order": "none"}, "notes_on_the_results": {"notes": ["The bands are r²SCAN's, corrected by a fit to HSE06's own levels at 57 k-points. Near the edges the fit misses a point that is left out of it by about 3 meV, on average.", "The bands have a gap of 4.54 eV, against a gap of 3.24 eV in r²SCAN with spin–orbit coupling.", "Within 0.3 eV of their top, the valence bands have maxima at the zone-boundary point k = (0, 1, 0.5) (one valley), at Γ (one valley, 0.10 eV lower), at a point near k = (0.14, 0, −0.07) (2 valleys, in one spin–orbit branch, 0.23 eV lower), at Γ (one valley, in one spin–orbit branch, 0.24 eV lower) and further off at other points. Here k is in the reciprocal axes of the conventional cell. Valleys with a barrier of under 15 meV between them count as one. Where the coupling parts the spins, a valley that is named for a point may lie beside it.", "The highest power factor is sought among the dopings of 10¹⁷ to 10²¹ per cm³ that give the coefficient the carriers' own sign, and leave the Fermi level within 0.5 eV of the gap. At 300, 600 and 900 K it is still rising at one of those limits."]}, "run_times": {"this_property": ["r²SCAN+SOC single point with band energies, 4 runs (11 atoms, 64 k-points): from 12 s (bands at 11 k-points) to 33 s (bands at 129 k-points) on 16 vCPUs (Intel Xeon), summing to 97 s.", "Gaussian-process model of a hybrid's correction to the bands, 3 runs: 2 to 6 s each on 4 vCPUs (Intel Xeon), summing to 11 s.", "HSE06+SOC single point with band energies, 2 runs (11 atoms, 24 k-points, light settings): 2.0 min (bands at 20 k-points) and 2.1 min (bands at 26 k-points) on 16 vCPUs (Intel Xeon).", "BoltzTraP2, band interpolation and Boltzmann transport (11 atoms, 24 bands, 180 irreducible k-points): 11 s on 4 vCPUs (Intel Xeon).", "BoltzTraP2, band interpolation and search for valleys (11 atoms, 24 bands, 180 irreducible k-points): 4 s on 4 vCPUs (Intel Xeon).", "Together these used 93 vCPU-minutes."]}}